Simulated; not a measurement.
{"formula": "Rb2Mg5Tl3", "space_group": "I4/mmm", "property": "optical response and colour of a metal", "method": {"name": "r²SCAN", "program": "dft", "known_error": "In our tests on 21 metals, its reflectance near 633 nm missed the measured one by 4 percentage points in the median, but by 19 to 28 in copper, TiN and AuAl₂, and in an earlier test by 38 in VN."}, "notes": ["The spectrum is that of independent particles, without local fields or spin–orbit coupling. The free electrons' damping isn't calculated, but taken as 0.1 eV. The transitions between bands are smeared by 0.1 eV, and their lifetimes, which would smooth peaks and dips, are left out.", "A reflectance is a flat surface's at normal incidence, and the colour is that of its mirror reflection in daylight. They and ε are means over polarisations. The film is free-standing and has that mean ε, and the sunlight is AM1.5G. The sphere is far smaller than the wavelength, and a value for a range is a mean over photon energy. The dip is the lowest clear local minimum from 390 to 750 nm, and its place is only rough.", "The lowest plasmon is taken as the first energy at which ε₁ rises through zero with an ε₂ under 2, or under 5 if that zero is sharp. The strongest peak of energy loss can lie far higher. Over 8 eV ε₁ often grazes zero, so the plasmon can be many eV wide, and another zero could have counted. Its energy hasn't been tested against measurement."], "structure": {"cell": {"a": 4.969, "c": 25.052}, "sites": [["Rb", "4e", 0, 0, 0.302], ["Mg", "2a", 0, 0, 0], ["Mg", "8g", 0, 0.5, 0.074], ["Tl", "2b", 0, 0, 0.5], ["Tl", "4e", 0, 0, 0.1381]], "relaxed_in": "r²SCAN", "starting_structure": "a guess, made by putting other elements into another crystal's structure, and relaxing or resizing it with learned potentials"}, "values": {"unscreened_plasma_energy_of_free_electrons_eV": 3.77, "least_unscreened_plasma_energy_over_polarisations_eV": 1.79, "polarisation_of_plasmon_and_onset": "across c", "lowest_plasmon_eV": 8.95, "interband_onset_eV": null, "reflectance_percent": {"450 nm": 63, "550 nm": 62, "633 nm": 61, "650 nm": 62}, "permittivity_at_633_nm": {"ε1": -5.3, "ε2": 23}, "dip_in_reflectance": {"wavelength_nm": 490, "reflectance_percent": 56}, "interband_ε2": {"0.5 eV": 28, "0.75 eV": 13, "1 eV": 19, "1.25 eV": 21, "1.5 eV": 21, "2 eV": 21, "3 eV": 13, "5 eV": 1.0}, "plasmonic_quality_−ε1/ε2_at_633_nm": 0.23, "colour_CIELAB": {"L*": 82, "a*": 1, "b*": -1, "C*": 2}, "sunlight_absorbed_by_an_opaque_piece_percent": 39, "daylight_through_a_10_nm_film_percent": 23, "width_of_hyperbolic_range_eV": 0.05, "absorption_of_a_small_sphere_in_water_um2_per_um3": {"400 to 700 nm": 16, "700 to 1350 nm": 4.9}, "mean_interband_ε2_from_800_to_2500_nm": 19}, "ground_state": {"method": "r²SCAN", "program": "dft", "energy_above_hull_meV_per_atom": 0, "magnetic_order": "none"}, "notes_on_the_results": {"notes": ["The free electrons' plasma energy is 3.77 eV (4.4 across c and 1.8 along c). The plasmon is given for light polarised across c, where the crystal conducts best. With the transitions between bands, the lowest plasmon lies at 8.95 eV, where that polarisation's ε₁ rises through zero and ε₂, with the free electrons' part, is 0.40.", "Up to 8 eV, the mean ε₂ of the transitions between bands has local peaks of 26 at 1.8 eV and 0.80 at 7.4 eV. For light polarised across c, the ε₂ of the transitions between bands is already over 1 at 0.3 eV, the lowest energy that is looked at, so no onset is given. A clear window, in which it stays under 1 just above the plasmon, is looked for only where the plasmon lies under 5 eV.", "At 633 nm, depending on the polarisation, it reflects 60% across c and 63% along c, a contrast of 4 points by the unrounded values.", "The absorption of a small sphere of it in water has no strong, clear peak between 0.5 and 5 eV, but rises to 422 μm² per μm³ by 5 eV. The sphere's plasmon needs ε₁ near −3.5 and a small ε₂.", "From 0.81 eV to 0.86 eV the crystal is hyperbolic: ε₁ is negative for one polarisation and positive for another, and in both larger in size than ε₂. The loss matters least at 0.85 eV, where ε is −17 + 15i across c and 15 + 13i along c. Its lower end is set by the positive ε₁, and just beyond it ε is 13 + 13i along c. Its upper end is set by the negative ε₁, and just beyond it ε is −14 + 15i across c."]}, "run_times": {"this_property": ["r²SCAN single point with independent-particle optics (10 atoms, 243 k-points, 139 bands, k·p interpolation between the k-points): 1.9 min on 4 vCPUs (Intel Xeon)."]}}